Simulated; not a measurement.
{"formula": "RhIrGa2", "space_group": "Fm-3m", "property": "Mössbauer parameters", "of": {"nucleus": "193Ir"}, "method": {"name": "r²SCAN", "program": "dft", "known_error": "In our tests its isomer shifts missed 7 measured ones by 0.12 mm/s on average, of a range of 2.5, but none was in an alloy."}, "notes": ["The parameters are for atoms at rest. They are calculated with harder PAW data than usual. Velocities are for the γ ray of 73 keV.", "The isomer shift is against Ir metal, from the density at the nucleus by a straight line that is fitted to the measured shifts of 7 sites. So few sites make the known error itself unsure, and five of them are complex ions, which we calculated in salts of our own choice.", "The values leave out spin–orbit coupling."], "structure": {"cell": {"a": 6.031}, "sites": [["Rh", "4a", 0, 0, 0], ["Ir", "4b", 0.5, 0.5, 0.5], ["Ga", "8c", 0.25, 0.25, 0.25]], "relaxed_in": "r²SCAN", "starting_structure": "a calculated one from the Open Quantum Materials Database"}, "values": {"sites": {"Ir": {"isomer_shift_mm_per_s": -1.1, "quadrupole_splitting_mm_per_s": 0}}}, "ground_state": {"method": "r²SCAN", "program": "dft", "energy_above_hull_meV_per_atom": 0, "magnetic_order": "none"}, "notes_on_the_results": {"notes": ["By Löwdin's projections, Ir's d orbitals hold 8.17 electrons. These counts move charge from anions to cations, so they compare only between sites with like neighbours, and to about 0.03 electron."]}, "run_times": {"this_property": ["r²SCAN single point with electric field gradients, 2 runs (4 atoms, 800 eV cutoff): 30 s (19×19×19 k-mesh) and 63 s (26×26×26 k-mesh) on 4 vCPUs (AMD EPYC).", "r²SCAN single point (4 atoms, 16×16×16 k-mesh): 6 s on 4 vCPUs (AMD EPYC).", "Together these used 6.6 vCPU-minutes."]}}